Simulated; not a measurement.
{"formula": "Fe(TeO3)F", "space_group": "P2_1/c", "property": "surface energy and band edges", "of": {"face": "(0 1 0)", "termination": "F (out of O2F), with half a plane of Fe at 1.62 Å, Te at 1.89 Å, O at 2.31 Å, O2F at 2.52 Å, 2 O (out of O2F) at 3.24 Å and O at 3.43 Å beneath it as cut"}, "method": {"name": "r²SCAN+U (U = 2.5 eV on Fe) on a slab, with HSE06 for the band edges that are marked so", "program": "dft", "known_error": "Magnets with a gap are untested, and on ten faces of other crystals ionisation energies were on average 0.8 eV too low in r²SCAN and 0.4 eV off in HSE06, and up to 1.7 and 1.1 too low. No slab in those tests had a U."}, "notes": ["The slab was started in the crystal's magnetic order, and no other was tried at the face.", "The band edges are the crystal's own, and leave out the face's states in the gap.", "The moments are sizes, for each element's outermost atoms, however deep those lie. Each is within a sphere whose radius is about 0.4 of its atom's shortest bond, so a change in that bond at the face changes the value by that alone.", "The cut isn't flat, but goes round some atoms.", "The cut breaks 6.3 Fe–F (2.06 Å) and 3.2 Fe–O (1.95 Å) bonds per nm², for the two new faces together.", "With a U, the d or f electrons at a face may have several states, and no other was sought.", "The slab is bare and stoichiometric. A learned potential (PET-OMat) chose its cut and starting positions, from which r²SCAN+U relaxed it, with its middle held. A reconstruction may have been missed.", "The values leave out spin–orbit coupling.", "The remaining notes are on the crystal's structure and ground state.", "In our tests on oxides, the gap in r²SCAN with a U missed measured ones by 0.5 eV on average, and was about as often too wide as too narrow.", "r²SCAN+U can choose the wrong magnetic order, or give one to a crystal that really has none."], "caution": "Some of these results are doubtful; see the notes after them.", "values": {"surface_energy_J_per_m2": 0.72, "ionisation_energy_eV": 7.77, "electron_affinity_eV": 5.1, "ionisation_energy_hse06_eV": 8.41, "electron_affinity_hse06_eV": 4.78, "gap_at_face_eV": 2.43, "filled_surface_states_above_valence_top_eV": 0.12, "empty_surface_states_below_conduction_bottom_eV": 0.12, "tensile_surface_stress_averaged_over_directions_N_per_m": -0.3, "outer_atoms_move_out_from_slab_middle_A": {"F": -0.19}, "moment_within_spheres_of_topmost_atoms_μB": {"Fe": 3.72}, "their_moment_within_spheres_in_the_crystal_μB": {"Fe": 3.99}}, "structure": {"cell": {"a": 5.114, "b": 5.103, "c": 12.835, "beta": 105.42}, "sites": [["Fe", "4e", 0.1102, 0.2458, 0.072], ["Te", "4e", 0.3219, 0.1921, 0.832], ["O", "4e", 0.0762, 0.0787, 0.7031], ["O", "4e", 0.1221, 0.0651, 0.929], ["O", "4e", 0.4565, 0.11, 0.1569], ["F", "4e", 0.2372, 0.5627, 0.0099]], "relaxed_in": "r²SCAN+U (U = 2.5 eV on Fe)", "starting_structure": "a measured one from the Crystallography Open Database", "slab": {"atoms": 96, "thickness_A": 20.4, "surface_cell": {"a": 5.11, "b": 12.49, "gamma": 82.2}}}, "ground_state": {"method": "r²SCAN+U", "program": "dft", "energy_above_hull_meV_per_atom": 0, "magnetic_order": "antiferromagnetic"}, "notes_on_the_results": {"notes": ["Relaxing moves F atoms by up to 1.5 Å, so the values are of a face that has rearranged, and may no longer end as it was cut."]}, "run_times": {"this_property": ["The learned potential PET-OMat, first guess at the structure, which DFT may not use (24 atoms): 11 s on 4 vCPUs (Intel Xeon).", "The learned potential PET-OMat, screening and relaxations of candidate slabs, 5 runs: from 52 s (at most 96 atoms, 1 face) to 9.4 min (at most 96 atoms, 12 faces) on 16 vCPUs (AMD EPYC), summing to 20 min.", "r²SCAN+U relaxation in a fixed cell, 10 runs (spin-polarised, cell with vacuum): from 49 s (24 atoms, 16 k-points, 6 steps) to 7.0 min (120 atoms, 8 k-points, 5 steps) on 16 vCPUs (Intel Xeon), summing to 38 min.", "r²SCAN+U single point, 17 runs (spin-polarised): from 18 s (24 atoms, 9 k-points, cell with vacuum) to 5.1 min (120 atoms, 8 k-points, cell with vacuum) on 16 vCPUs, summing to 24 min.", "r²SCAN+U single point (24 atoms, 32 k-points, spin-polarised): 73 s on 4 vCPUs (Intel Xeon).", "r²SCAN+U single point with band energies, 5 runs (spin-polarised, cell with vacuum): from 2.9 min (48 atoms, 16 k-points, bands at 38 k-points) to 17 min (120 atoms, 8 k-points, bands at 22 k-points) on 16 vCPUs (Intel Xeon), summing to 45 min.", "r²SCAN+U single point with band energies (24 atoms, 24 k-points, bands at 1 k-point, spin-polarised): 49 s on 4 vCPUs (Intel Xeon).", "HSE06 single point with band energies (24 atoms, 24 k-points, bands at 2 k-points, spin-polarised): 88 s on 16 vCPUs (AMD EPYC).", "HSE06 single point, 5 runs (spin-polarised, cell with vacuum): from 83 s (24 atoms, 9 k-points) to 6.7 min (72 atoms, 3 k-points) on 16 vCPUs (Intel Xeon), summing to 18 min.", "Together these used 39 vCPU-hours.", "These runs were for 5 cuts of its faces together."]}}